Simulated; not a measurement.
{"material": "amorphous Si₀.₈Hf₀.₂O₂ on 4H-SiC", "family": "amorphous insulators on GaN and silicon carbide", "design": {"channel": "4H-SiC", "host": "Si", "guest": "Hf", "share": 0.2, "nitrogen": 0}, "what": "one periodic stack of amorphous Si₀.₈Hf₀.₂O₂ and 4H-SiC(0001), with two interfaces", "formula": "Hf7C120H24O82Si148", "method": "Quenched from the melt with the learned potential PET-MAD, and partly relaxed in r²SCAN with the channel's inner planes held. The barriers use this stack's line-up, HSE06 edges for the channel, and dielectric-dependent PBE0 edges for the vibrating glass. The channel is two mirrored halves, whose backs are capped with hydrogen and face each other across a gap.", "check_against_measurements": {"summary": "Barriers for holes were compared with 18 photoemission values from three groups, mostly of simple oxides on GaN. A change of insulator within one group's values was 0.63 eV off, against 1.03 eV for predicting no change, but among the metal oxides alone it was hardly better than predicting no change. Barriers for electrons failed the same check (1.6 eV off, no better than no change), and oxynitrides, the interface's own dipole and the other properties are unchecked.", "properties": {"barrier for holes": {"bar": "missed, with an error in a change of 0.63 eV, where 0.5 was allowed and predicting no change gives 1.03", "least_change_taken_as_resolved": "0.65 eV"}}, "failed": {"barrier for electrons": "an error in a change of 1.63 eV, against a bar of 0.50 and 1.60 for predicting no change"}}, "known_limit": "Against 12 measured cases on GaN and SiC, ten of this method's conduction edges were within about 0.8 eV, as often high as low. MgO's was about 3 eV too low, and that of an oxide of Al and Ti 1.5 eV too high. So a change in the barrier for electrons between insulators was no better than predicting none.", "caveats": ["By our own rule, a cell is partly crystallised if its cations' strongest Bragg peak is over half a perfect crystal's. Glassy ones have 0.15 to 0.4 of it, and some lie between.", "The hybrid's gaps of these glasses can miss those of real films by about 2 eV either way. Silica's is 9.9 eV against a measured 8.9 (Afanas'ev and Stesmans, 2000), and MgO's barriers on GaN are 2.3 eV for holes and 0.1 for electrons, against a measured 1.2 and 2.8 (Supardan and colleagues, 2019)."], "against_photoemission": "This very pair wasn't compared. In the check's SiO₂ on 4H-SiC, the insulator's conduction edge over the channel's valence edge is 0.13 eV above one group's measured value, and the barrier for holes is 0.88 eV above one group's measured value. This design may miss by another amount.", "quench_ps": 13.8, "partly_crystallised": false, "strongest_bragg_peak_of_the_cations": 0.232, "barriers_ev": {"electrons": 1.834, "holes": 3.984}, "r2scan_gap_at_one_k_point_ev": 1.71, "largest_force_left_ev_angstrom": 0.052, "structure_from_learned_potential": {"lattice_angstrom": [[9.228, 5.328, 0.0], [-9.228, 5.328, 0.0], [0.0, 0.0, 46.435]], "sites_fractional": [["Si", 0.0022, 0.5023, 0.5892], ["Si", 0.1703, 0.8406, 0.5901], ["Si", 0.9944, 0.9956, 0.5911], ["Si", 0.1576, 0.3294, 0.5925], ["Si", 0.334, 0.6735, 0.5923], ["Si", 0.3334, 0.1715, 0.5881], ["Si", 0.5019, 0.5094, 0.5918], ["Si", 0.6633, 0.8296, 0.5911], ["Si", 0.4992, 0.0046, 0.5898], ["Si", 0.6702, 0.343, 0.5922], ["Si", 0.8348, 0.6675, 0.5893], ["Si", 0.8315, 0.1675, 0.5901], ["C", 0.1681, 0.6715, 0.5772], ["C", 0.3343, 0.004, 0.5749], ["C", 0.1619, 0.1666, 0.5775], ["C", 0.3278, 0.5003, 0.5792], ["C", 0.4998, 0.8365, 0.5772], ["C", 0.5023, 0.3405, 0.5776], ["C", 0.6685, 0.6687, 0.5758], ["C", 0.8302, 0.9995, 0.5772], ["C", 0.6668, 0.1724, 0.578], ["C", 0.8353, 0.5017, 0.5761], ["C", 0.0011, 0.8348, 0.5767], ["C", 0.9982, 0.3335, 0.5764], ["Si", 0.1673, 0.6678, 0.5362], ["Si", 0.3334, 0.0002, 0.5353], ["Si", 0.1653, 0.1667, 0.5364], ["Si", 0.3319, 0.4999, 0.5372], ["Si", 0.4998, 0.8336, 0.5364], ["Si", 0.5012, 0.3353, 0.5365], ["Si", 0.6668, 0.6669, 0.5359], ["Si", 0.8326, 0.9995, 0.5364], ["Si", 0.6666, 0.1681, 0.5365], ["Si", 0.8332, 0.4998, 0.5358], ["Si", 0.0002, 0.8337, 0.536], ["Si", 1.0, 0.3332, 0.5359], ["C", 0.1667, 0.5, 0.5225], ["C", 0.3333, 0.8333, 0.5225], ["C", 0.1667, 1.0, 0.5225], ["C", 0.3333, 0.3333, 0.5225], ["C", 0.5, 0.6667, 0.5225], ["C", 0.5, 0.1667, 0.5225], ["C", 0.6667, 0.5, 0.5225], ["C", 0.8333, 0.8333, 0.5225], ["C", 0.6667, 1.0, 0.5225], ["C", 0.8333, 0.3333, 0.5225], ["C", 0.0, 0.6667, 0.5225], ["C", 0.0, 0.1667, 0.5225], ["Si", 0.1667, 0.5, 0.4817], ["Si", 0.3333, 0.8333, 0.4817], ["Si", 0.1667, 1.0, 0.4817], ["Si", 0.3333, 0.3333, 0.4817], ["Si", 0.5, 0.6667, 0.4817], ["Si", 0.5, 0.1667, 0.4817], ["Si", 0.6667, 0.5, 0.4817], ["Si", 0.8333, 0.8333, 0.4817], ["Si", 0.6667, 1.0, 0.4817], ["Si", 0.8333, 0.3333, 0.4817], ["Si", 0.0, 0.6667, 0.4817], ["Si", 0.0, 0.1667, 0.4817], ["C", 0.1667, 0.6667, 0.4681], ["C", 0.3333, 0.0, 0.4681], ["C", 0.1667, 0.1667, 0.4681], ["C", 0.3333, 0.5, 0.4681], ["C", 0.5, 0.8333, 0.4681], ["C", 0.5, 0.3333, 0.4681], ["C", 0.6667, 0.6667, 0.4681], ["C", 0.8333, 0.0, 0.4681], ["C", 0.6667, 0.1667, 0.4681], ["C", 0.8333, 0.5, 0.4681], ["C", 0.0, 0.8333, 0.4681], ["C", 0.0, 0.3333, 0.4681], ["Si", 0.1667, 0.6667, 0.4275], ["Si", 0.3333, 0.0, 0.4275], ["Si", 0.1667, 0.1667, 0.4275], ["Si", 0.3333, 0.5, 0.4275], ["Si", 0.5, 0.8333, 0.4275], ["Si", 0.5, 0.3333, 0.4275], ["Si", 0.6667, 0.6667, 0.4275], ["Si", 0.8333, 0.0, 0.4275], ["Si", 0.6667, 0.1667, 0.4275], ["Si", 0.8333, 0.5, 0.4275], ["Si", 0.0, 0.8333, 0.4275], ["Si", 0.0, 0.3333, 0.4275], ["C", 1.0, 0.5, 0.4141], ["C", 0.1667, 0.8333, 0.4141], ["C", 0.0, 0.0, 0.4141], ["C", 0.1667, 0.3333, 0.4141], ["C", 0.3333, 0.6667, 0.4141], ["C", 0.3333, 0.1667, 0.4141], ["C", 0.5, 0.5, 0.4141], ["C", 0.6667, 0.8333, 0.4141], ["C", 0.5, 1.0, 0.4141], ["C", 0.6667, 0.3333, 0.4141], ["C", 0.8333, 0.6667, 0.4141], ["C", 0.8333, 0.1667, 0.4141], ["Si", 1.0, 0.5, 0.3733], ["Si", 0.1667, 0.8333, 0.3733], ["Si", 0.0, 0.0, 0.3733], ["Si", 0.1667, 0.3333, 0.3733], ["Si", 0.3333, 0.6667, 0.3733], ["Si", 0.3333, 0.1667, 0.3733], ["Si", 0.5, 0.5, 0.3733], ["Si", 0.6667, 0.8333, 0.3733], ["Si", 0.5, 1.0, 0.3733], ["Si", 0.6667, 0.3333, 0.3733], ["Si", 0.8333, 0.6667, 0.3733], ["Si", 0.8333, 0.1667, 0.3733], ["C", 0.1667, 0.6667, 0.3597], ["C", 0.3333, 0.0, 0.3597], ["C", 0.1667, 0.1667, 0.3597], ["C", 0.3333, 0.5, 0.3597], ["C", 0.5, 0.8333, 0.3597], ["C", 0.5, 0.3333, 0.3597], ["C", 0.6667, 0.6667, 0.3597], ["C", 0.8333, 0.0, 0.3597], ["C", 0.6667, 0.1667, 0.3597], ["C", 0.8333, 0.5, 0.3597], ["C", 0.0, 0.8333, 0.3597], ["C", 0.0, 0.3333, 0.3597], ["H", 0.1667, 0.6667, 0.3366], ["H", 0.3333, 0.0, 0.3366], ["H", 0.1667, 0.1667, 0.3366], ["H", 0.3333, 0.5, 0.3366], ["H", 0.5, 0.8333, 0.3366], ["H", 0.5, 0.3333, 0.3366], ["H", 0.6667, 0.6667, 0.3366], ["H", 0.8333, 0.0, 0.3366], ["H", 0.6667, 0.1667, 0.3366], ["H", 0.8333, 0.5, 0.3366], ["H", 0.0, 0.8333, 0.3366], ["H", 0.0, 0.3333, 0.3366], ["Si", 0.9984, 0.499, 0.0005], ["Si", 0.1674, 0.8338, 0.9998], ["Si", 0.9991, 0.9985, 0.0003], ["Si", 0.1631, 0.332, 0.0012], ["Si", 0.3328, 0.6643, 0.9992], ["Si", 0.3289, 0.1638, 0.9999], ["Si", 0.4982, 0.5005, 0.0008], ["Si", 0.6653, 0.8314, 0.0012], ["Si", 0.4999, 0.9985, 0.9998], ["Si", 0.6635, 0.3356, 0.9989], ["Si", 0.8319, 0.6749, 0.9999], ["Si", 0.8342, 0.1694, 0.0017], ["C", 0.1665, 0.666, 0.0127], ["C", 0.3341, 0.9995, 0.0134], ["C", 0.1635, 0.1657, 0.0137], ["C", 0.3302, 0.4986, 0.0136], ["C", 0.4984, 0.8314, 0.0135], ["C", 0.4968, 0.332, 0.0131], ["C", 0.6641, 0.6665, 0.0148], ["C", 0.8325, 0.0002, 0.0134], ["C", 0.6658, 0.1681, 0.0128], ["C", 0.8321, 0.5035, 0.012], ["C", 0.0022, 0.8352, 0.014], ["C", 0.9983, 0.3338, 0.0151], ["Si", 0.1668, 0.6666, 0.0539], ["Si", 0.3335, 0.9999, 0.0541], ["Si", 0.166, 0.1663, 0.0543], ["Si", 0.3328, 0.5, 0.0543], ["Si", 0.4994, 0.8326, 0.0542], ["Si", 0.4995, 0.3329, 0.0539], ["Si", 0.6662, 0.6666, 0.0547], ["Si", 0.8334, 0.0, 0.0544], ["Si", 0.6662, 0.1671, 0.054], ["Si", 0.833, 0.5008, 0.0536], ["Si", 0.0007, 0.8337, 0.0543], ["Si", 0.9997, 0.3334, 0.055], ["C", 0.1667, 0.5, 0.0677], ["C", 0.3333, 0.8333, 0.0677], ["C", 0.1667, 1.0, 0.0677], ["C", 0.3333, 0.3333, 0.0677], ["C", 0.5, 0.6667, 0.0677], ["C", 0.5, 0.1667, 0.0677], ["C", 0.6667, 0.5, 0.0677], ["C", 0.8333, 0.8333, 0.0677], ["C", 0.6667, 1.0, 0.0677], ["C", 0.8333, 0.3333, 0.0677], ["C", 0.0, 0.6667, 0.0677], ["C", 0.0, 0.1667, 0.0677], ["Si", 0.1667, 0.5, 0.1084], ["Si", 0.3333, 0.8333, 0.1084], ["Si", 0.1667, 1.0, 0.1084], ["Si", 0.3333, 0.3333, 0.1084], ["Si", 0.5, 0.6667, 0.1084], ["Si", 0.5, 0.1667, 0.1084], ["Si", 0.6667, 0.5, 0.1084], ["Si", 0.8333, 0.8333, 0.1084], ["Si", 0.6667, 1.0, 0.1084], ["Si", 0.8333, 0.3333, 0.1084], ["Si", 0.0, 0.6667, 0.1084], ["Si", 0.0, 0.1667, 0.1084], ["C", 0.1667, 0.6667, 0.122], ["C", 0.3333, 0.0, 0.122], ["C", 0.1667, 0.1667, 0.122], ["C", 0.3333, 0.5, 0.122], ["C", 0.5, 0.8333, 0.122], ["C", 0.5, 0.3333, 0.122], ["C", 0.6667, 0.6667, 0.122], ["C", 0.8333, 0.0, 0.122], ["C", 0.6667, 0.1667, 0.122], ["C", 0.8333, 0.5, 0.122], ["C", 0.0, 0.8333, 0.122], ["C", 0.0, 0.3333, 0.122], ["Si", 0.1667, 0.6667, 0.1627], ["Si", 0.3333, 0.0, 0.1627], ["Si", 0.1667, 0.1667, 0.1627], ["Si", 0.3333, 0.5, 0.1627], ["Si", 0.5, 0.8333, 0.1627], ["Si", 0.5, 0.3333, 0.1627], ["Si", 0.6667, 0.6667, 0.1627], ["Si", 0.8333, 0.0, 0.1627], ["Si", 0.6667, 0.1667, 0.1627], ["Si", 0.8333, 0.5, 0.1627], ["Si", 0.0, 0.8333, 0.1627], ["Si", 0.0, 0.3333, 0.1627], ["C", 1.0, 0.5, 0.1761], ["C", 0.1667, 0.8333, 0.1761], ["C", 0.0, 0.0, 0.1761], ["C", 0.1667, 0.3333, 0.1761], ["C", 0.3333, 0.6667, 0.1761], ["C", 0.3333, 0.1667, 0.1761], ["C", 0.5, 0.5, 0.1761], ["C", 0.6667, 0.8333, 0.1761], ["C", 0.5, 1.0, 0.1761], ["C", 0.6667, 0.3333, 0.1761], ["C", 0.8333, 0.6667, 0.1761], ["C", 0.8333, 0.1667, 0.1761], ["Si", 1.0, 0.5, 0.2169], ["Si", 0.1667, 0.8333, 0.2169], ["Si", 0.0, 0.0, 0.2169], ["Si", 0.1667, 0.3333, 0.2169], ["Si", 0.3333, 0.6667, 0.2169], ["Si", 0.3333, 0.1667, 0.2169], ["Si", 0.5, 0.5, 0.2169], ["Si", 0.6667, 0.8333, 0.2169], ["Si", 0.5, 1.0, 0.2169], ["Si", 0.6667, 0.3333, 0.2169], ["Si", 0.8333, 0.6667, 0.2169], ["Si", 0.8333, 0.1667, 0.2169], ["C", 0.1667, 0.6667, 0.2305], ["C", 0.3333, 0.0, 0.2305], ["C", 0.1667, 0.1667, 0.2305], ["C", 0.3333, 0.5, 0.2305], ["C", 0.5, 0.8333, 0.2305], ["C", 0.5, 0.3333, 0.2305], ["C", 0.6667, 0.6667, 0.2305], ["C", 0.8333, 0.0, 0.2305], ["C", 0.6667, 0.1667, 0.2305], ["C", 0.8333, 0.5, 0.2305], ["C", 0.0, 0.8333, 0.2305], ["C", 0.0, 0.3333, 0.2305], ["H", 0.1667, 0.6667, 0.2535], ["H", 0.3333, 0.0, 0.2535], ["H", 0.1667, 0.1667, 0.2535], ["H", 0.3333, 0.5, 0.2535], ["H", 0.5, 0.8333, 0.2535], ["H", 0.5, 0.3333, 0.2535], ["H", 0.6667, 0.6667, 0.2535], ["H", 0.8333, 0.0, 0.2535], ["H", 0.6667, 0.1667, 0.2535], ["H", 0.8333, 0.5, 0.2535], ["H", 0.0, 0.8333, 0.2535], ["H", 0.0, 0.3333, 0.2535], ["O", 0.121, 0.3033, 0.628], ["O", 0.951, 0.0993, 0.67], ["O", 0.823, 0.9759, 0.9249], ["Si", 0.187, 0.2262, 0.7306], ["O", 0.4618, 0.9101, 0.8174], ["Si", 0.4547, 0.9501, 0.8509], ["O", 0.893, 0.5358, 0.6685], ["O", 0.313, 0.9817, 0.9169], ["Hf", 0.6709, 0.0224, 0.9347], ["O", 0.0421, 0.2047, 0.8102], ["O", 0.5186, 0.3231, 0.9148], ["O", 0.7969, 0.5067, 0.9204], ["Si", 0.8348, 0.8478, 0.9444], ["O", 0.8512, 0.1872, 0.9652], ["Si", 0.3408, 0.0214, 0.636], ["O", 0.9992, 0.4743, 0.9653], ["Hf", 0.9214, 0.062, 0.8385], ["O", 0.9566, 0.8217, 0.9209], ["Si", 0.844, 0.7095, 0.8414], ["O", 0.9587, 0.3336, 0.6714], ["Si", 0.2199, 0.0375, 0.6904], ["O", 0.6393, 0.0465, 0.7747], ["O", 0.0082, 0.3389, 0.9178], ["O", 0.4775, 0.6652, 0.67], ["O", 0.1965, 0.8703, 0.6252], ["O", 0.3407, 0.6663, 0.9634], ["O", 0.9878, 0.1888, 0.8718], ["Si", 0.3319, 0.8603, 0.7136], ["O", 0.0195, 0.4515, 0.813], ["O", 0.5141, 0.5383, 0.6256], ["O", 0.2295, 0.1948, 0.9094], ["O", 0.3485, 0.0578, 0.6694], ["O", 0.8281, 0.7106, 0.9664], ["Si", 0.3843, 0.3249, 0.8983], ["Si", 0.077, 0.6578, 0.7471], ["Si", 0.7291, 0.2271, 0.8511], ["O", 0.8231, 0.6502, 0.8739], ["O", 0.7163, 0.2028, 0.7268], ["O", 0.4967, 0.5141, 0.9662], ["Hf", 0.175, 0.0271, 0.9341], ["O", 0.1332, 0.3386, 0.7252], ["Si", 0.3459, 0.6918, 0.662], ["O", 0.4054, 0.2386, 0.8088], ["O", 0.8425, 0.8274, 0.7822], ["O", 0.9711, 0.4971, 0.7362], ["Si", 0.0162, 0.4991, 0.6586], ["Si", 0.2084, 0.6613, 0.8712], ["O", 0.6866, 0.6678, 0.8266], ["Si", 0.5834, 0.9168, 0.7965], ["O", 0.1706, 0.6832, 0.9041], ["Si", 0.7628, 0.5236, 0.6474], ["O", 0.8136, 0.1994, 0.8241], ["O", 0.2447, 0.9509, 0.7168], ["Si", 0.0069, 0.3415, 0.8828], ["Hf", 0.0276, 0.9128, 0.7606], ["O", 0.8407, 0.6592, 0.6243], ["O", 0.3035, 0.2673, 0.7573], ["Si", 0.7005, 0.7745, 0.8007], ["O", 0.2328, 0.7155, 0.7323], ["O", 0.1508, 0.4858, 0.871], ["Si", 0.9299, 0.9418, 0.6598], ["Si", 0.044, 0.6139, 0.8139], ["O", 0.3035, 0.147, 0.9656], ["Si", 0.8247, 0.661, 0.9083], ["O", 0.2133, 0.0117, 0.7811], ["Si", 0.0028, 0.3349, 0.9517], ["O", 0.0131, 0.4991, 0.624], ["O", 0.0405, 0.0714, 0.7386], ["O", 0.7742, 0.8129, 0.6681], ["O", 0.6771, 0.8367, 0.9653], ["O", 0.3684, 0.8294, 0.6815], ["O", 0.4812, 0.9502, 0.7306], ["O", 0.6497, 0.8079, 0.6253], ["O", 0.3777, 0.7969, 0.868], ["O", 0.1388, 0.327, 0.9659], ["Hf", 0.3063, 0.8138, 0.9339], ["O", 0.9197, 0.2652, 0.768], ["O", 0.6575, 0.3394, 0.9642], ["O", 0.6228, 0.0588, 0.863], ["O", 0.0608, 0.9364, 0.6771], ["O", 0.7217, 0.9282, 0.8175], ["O", 0.9394, 0.8866, 0.8427], ["O", 0.4824, 0.0148, 0.6249], ["O", 0.6994, 0.6975, 0.9212], ["O", 0.6556, 0.5527, 0.6663], ["O", 0.1771, 0.5802, 0.6714], ["O", 0.5559, 0.7581, 0.7849], ["O", 0.1048, 0.6808, 0.7825], ["O", 0.8575, 0.3377, 0.8723], ["Si", 0.4481, 0.2209, 0.8411], ["Si", 0.6166, 0.6771, 0.6513], ["O", 0.8373, 0.1699, 0.6254], ["O", 0.9955, 0.7454, 0.7393], ["O", 0.5085, 0.9889, 0.9647], ["O", 0.6257, 0.2908, 0.8427], ["O", 0.6902, 0.3741, 0.6274], ["Si", 0.5823, 0.1003, 0.7467], ["Hf", 0.4917, 0.6336, 0.9347], ["Hf", 0.9333, 0.3097, 0.726], ["O", 0.4893, 0.1692, 0.7605], ["O", 0.9894, 0.9839, 0.9644], ["O", 0.1406, 0.6913, 0.8424], ["O", 0.9017, 0.6269, 0.8208], ["O", 0.3973, 0.4811, 0.9061], ["O", 0.4012, 0.3044, 0.864], ["Si", 0.9716, 0.2232, 0.6477], ["O", 0.3333, 0.1591, 0.6229], ["O", 0.5016, 0.8287, 0.9209], ["O", 0.9784, 0.9757, 0.6258], ["O", 0.1764, 0.8365, 0.9645], ["Si", 0.665, 0.3425, 0.929], ["Si", 0.3543, 0.1718, 0.7763], ["Si", 0.955, 0.2893, 0.8008], ["O", 0.6878, 0.2069, 0.9207], ["O", 0.3356, 0.6957, 0.627], ["O", 0.2521, 0.1932, 0.7019], ["O", 0.3796, 0.0505, 0.8513]]}, "structure_after_r2scan": {"lattice_angstrom": [[9.228, 5.328, 0.0], [-9.228, 5.328, 0.0], [0.0, 0.0, 46.435]], "sites_fractional": [["Si", 0.0018, 0.5003, 0.589], ["Si", 0.1699, 0.8385, 0.5896], ["Si", 0.9948, 0.9941, 0.5907], ["Si", 0.1582, 0.328, 0.5921], ["Si", 0.3336, 0.6713, 0.5916], ["Si", 0.3336, 0.1698, 0.588], ["Si", 0.502, 0.5073, 0.5912], ["Si", 0.6633, 0.8281, 0.5907], ["Si", 0.4995, 0.0028, 0.5893], ["Si", 0.6698, 0.3409, 0.5917], ["Si", 0.8344, 0.6655, 0.5889], ["Si", 0.8318, 0.1657, 0.5899], ["C", 0.1675, 0.6694, 0.5771], ["C", 0.3343, 0.0027, 0.5747], ["C", 0.1625, 0.1652, 0.5775], ["C", 0.3283, 0.4989, 0.579], ["C", 0.4998, 0.835, 0.577], ["C", 0.5018, 0.3385, 0.5774], ["C", 0.6687, 0.6673, 0.5756], ["C", 0.8305, 0.9981, 0.5772], ["C", 0.6672, 0.1707, 0.5779], ["C", 0.8354, 0.5001, 0.576], ["C", 0.0007, 0.8331, 0.5767], ["C", 0.9983, 0.3322, 0.5763], ["Si", 0.1671, 0.6674, 0.5362], ["Si", 0.3334, 0.0, 0.5352], ["Si", 0.1653, 0.1665, 0.5364], ["Si", 0.3318, 0.4994, 0.5371], ["Si", 0.4998, 0.8334, 0.5363], ["Si", 0.5011, 0.3349, 0.5364], ["Si", 0.667, 0.6667, 0.5358], ["Si", 0.8326, 0.9992, 0.5364], ["Si", 0.6668, 0.1678, 0.5365], ["Si", 0.8333, 0.4995, 0.5358], ["Si", 0.0001, 0.8333, 0.536], ["Si", 0.9999, 0.3329, 0.536], ["C", 0.1667, 0.5, 0.5225], ["C", 0.3333, 0.8333, 0.5225], ["C", 0.1667, 1.0, 0.5225], ["C", 0.3333, 0.3333, 0.5225], ["C", 0.5, 0.6667, 0.5225], ["C", 0.5, 0.1667, 0.5225], ["C", 0.6667, 0.5, 0.5225], ["C", 0.8333, 0.8333, 0.5225], ["C", 0.6667, 1.0, 0.5225], ["C", 0.8333, 0.3333, 0.5225], ["C", 0.0, 0.6667, 0.5225], ["C", 0.0, 0.1667, 0.5225], ["Si", 0.1667, 0.5, 0.4817], ["Si", 0.3333, 0.8333, 0.4817], ["Si", 0.1667, 1.0, 0.4817], ["Si", 0.3333, 0.3333, 0.4817], ["Si", 0.5, 0.6667, 0.4817], ["Si", 0.5, 0.1667, 0.4817], ["Si", 0.6667, 0.5, 0.4817], ["Si", 0.8333, 0.8333, 0.4817], ["Si", 0.6667, 1.0, 0.4817], ["Si", 0.8333, 0.3333, 0.4817], ["Si", 0.0, 0.6667, 0.4817], ["Si", 0.0, 0.1667, 0.4817], ["C", 0.1667, 0.6667, 0.4681], ["C", 0.3333, 0.0, 0.4681], ["C", 0.1667, 0.1667, 0.4681], ["C", 0.3333, 0.5, 0.4681], ["C", 0.5, 0.8333, 0.4681], ["C", 0.5, 0.3333, 0.4681], ["C", 0.6667, 0.6667, 0.4681], ["C", 0.8333, 0.0, 0.4681], ["C", 0.6667, 0.1667, 0.4681], ["C", 0.8333, 0.5, 0.4681], ["C", 0.0, 0.8333, 0.4681], ["C", 0.0, 0.3333, 0.4681], ["Si", 0.1667, 0.6667, 0.4275], ["Si", 0.3333, 0.0, 0.4275], ["Si", 0.1667, 0.1667, 0.4275], ["Si", 0.3333, 0.5, 0.4275], ["Si", 0.5, 0.8333, 0.4275], ["Si", 0.5, 0.3333, 0.4275], ["Si", 0.6667, 0.6667, 0.4275], ["Si", 0.8333, 0.0, 0.4275], ["Si", 0.6667, 0.1667, 0.4275], ["Si", 0.8333, 0.5, 0.4275], ["Si", 0.0, 0.8333, 0.4275], ["Si", 0.0, 0.3333, 0.4275], ["C", 1.0, 0.5, 0.4141], ["C", 0.1667, 0.8333, 0.4141], ["C", 0.0, 0.0, 0.4141], ["C", 0.1667, 0.3333, 0.4141], ["C", 0.3333, 0.6667, 0.4141], ["C", 0.3333, 0.1667, 0.4141], ["C", 0.5, 0.5, 0.4141], ["C", 0.6667, 0.8333, 0.4141], ["C", 0.5, 1.0, 0.4141], ["C", 0.6667, 0.3333, 0.4141], ["C", 0.8333, 0.6667, 0.4141], ["C", 0.8333, 0.1667, 0.4141], ["Si", 1.0, 0.5, 0.3733], ["Si", 0.1667, 0.8333, 0.3733], ["Si", 0.0, 0.0, 0.3733], ["Si", 0.1667, 0.3333, 0.3733], ["Si", 0.3333, 0.6667, 0.3733], ["Si", 0.3333, 0.1667, 0.3733], ["Si", 0.5, 0.5, 0.3733], ["Si", 0.6667, 0.8333, 0.3733], ["Si", 0.5, 1.0, 0.3733], ["Si", 0.6667, 0.3333, 0.3733], ["Si", 0.8333, 0.6667, 0.3733], ["Si", 0.8333, 0.1667, 0.3733], ["C", 0.1667, 0.6667, 0.3597], ["C", 0.3333, 0.0, 0.3597], ["C", 0.1667, 0.1667, 0.3597], ["C", 0.3333, 0.5, 0.3597], ["C", 0.5, 0.8333, 0.3597], ["C", 0.5, 0.3333, 0.3597], ["C", 0.6667, 0.6667, 0.3597], ["C", 0.8333, 0.0, 0.3597], ["C", 0.6667, 0.1667, 0.3597], ["C", 0.8333, 0.5, 0.3597], ["C", 0.0, 0.8333, 0.3597], ["C", 0.0, 0.3333, 0.3597], ["H", 0.1667, 0.6667, 0.3366], ["H", 0.3333, 0.0, 0.3366], ["H", 0.1667, 0.1667, 0.3366], ["H", 0.3333, 0.5, 0.3366], ["H", 0.5, 0.8333, 0.3366], ["H", 0.5, 0.3333, 0.3366], ["H", 0.6667, 0.6667, 0.3366], ["H", 0.8333, 0.0, 0.3366], ["H", 0.6667, 0.1667, 0.3366], ["H", 0.8333, 0.5, 0.3366], ["H", 0.0, 0.8333, 0.3366], ["H", 0.0, 0.3333, 0.3366], ["Si", 0.9992, 0.4974, 0.0002], ["Si", 0.1683, 0.8327, 0.9996], ["Si", 0.0003, 0.9974, 0.0003], ["Si", 0.1648, 0.3311, 0.0011], ["Si", 0.3341, 0.663, 0.999], ["Si", 0.3307, 0.1633, 0.9997], ["Si", 0.4998, 0.4995, 0.0005], ["Si", 0.6667, 0.8308, 0.0011], ["Si", 0.5009, 0.9975, 0.9995], ["Si", 0.6648, 0.3339, 0.999], ["Si", 0.8331, 0.6732, 0.9998], ["Si", 0.8353, 0.168, 0.0017], ["C", 0.1672, 0.6647, 0.0124], ["C", 0.3352, 0.9987, 0.0132], ["C", 0.165, 0.165, 0.0134], ["C", 0.3318, 0.4976, 0.0134], ["C", 0.4996, 0.8306, 0.0132], ["C", 0.4984, 0.3315, 0.0129], ["C", 0.6654, 0.6656, 0.0145], ["C", 0.8337, 0.9994, 0.0133], ["C", 0.6669, 0.167, 0.0127], ["C", 0.8332, 0.5023, 0.0118], ["C", 0.003, 0.8339, 0.0138], ["C", 0.9996, 0.3329, 0.0149], ["Si", 0.1669, 0.6663, 0.0538], ["Si", 0.3338, 0.9997, 0.054], ["Si", 0.1662, 0.1661, 0.0542], ["Si", 0.333, 0.4997, 0.0542], ["Si", 0.4995, 0.8323, 0.0541], ["Si", 0.4996, 0.3328, 0.0539], ["Si", 0.6662, 0.6663, 0.0546], ["Si", 0.8335, 0.9998, 0.0544], ["Si", 0.6663, 0.1667, 0.054], ["Si", 0.8332, 0.5007, 0.0536], ["Si", 0.0009, 0.8335, 0.0543], ["Si", 0.9999, 0.3333, 0.0549], ["C", 0.1667, 0.5, 0.0677], ["C", 0.3333, 0.8333, 0.0677], ["C", 0.1667, 1.0, 0.0677], ["C", 0.3333, 0.3333, 0.0677], ["C", 0.5, 0.6667, 0.0677], ["C", 0.5, 0.1667, 0.0677], ["C", 0.6667, 0.5, 0.0677], ["C", 0.8333, 0.8333, 0.0677], ["C", 0.6667, 1.0, 0.0677], ["C", 0.8333, 0.3333, 0.0677], ["C", 0.0, 0.6667, 0.0677], ["C", 0.0, 0.1667, 0.0677], ["Si", 0.1667, 0.5, 0.1084], ["Si", 0.3333, 0.8333, 0.1084], ["Si", 0.1667, 1.0, 0.1084], ["Si", 0.3333, 0.3333, 0.1084], ["Si", 0.5, 0.6667, 0.1084], ["Si", 0.5, 0.1667, 0.1084], ["Si", 0.6667, 0.5, 0.1084], ["Si", 0.8333, 0.8333, 0.1084], ["Si", 0.6667, 1.0, 0.1084], ["Si", 0.8333, 0.3333, 0.1084], ["Si", 0.0, 0.6667, 0.1084], ["Si", 0.0, 0.1667, 0.1084], ["C", 0.1667, 0.6667, 0.122], ["C", 0.3333, 0.0, 0.122], ["C", 0.1667, 0.1667, 0.122], ["C", 0.3333, 0.5, 0.122], ["C", 0.5, 0.8333, 0.122], ["C", 0.5, 0.3333, 0.122], ["C", 0.6667, 0.6667, 0.122], ["C", 0.8333, 0.0, 0.122], ["C", 0.6667, 0.1667, 0.122], ["C", 0.8333, 0.5, 0.122], ["C", 0.0, 0.8333, 0.122], ["C", 0.0, 0.3333, 0.122], ["Si", 0.1667, 0.6667, 0.1627], ["Si", 0.3333, 0.0, 0.1627], ["Si", 0.1667, 0.1667, 0.1627], ["Si", 0.3333, 0.5, 0.1627], ["Si", 0.5, 0.8333, 0.1627], ["Si", 0.5, 0.3333, 0.1627], ["Si", 0.6667, 0.6667, 0.1627], ["Si", 0.8333, 0.0, 0.1627], ["Si", 0.6667, 0.1667, 0.1627], ["Si", 0.8333, 0.5, 0.1627], ["Si", 0.0, 0.8333, 0.1627], ["Si", 0.0, 0.3333, 0.1627], ["C", 1.0, 0.5, 0.1761], ["C", 0.1667, 0.8333, 0.1761], ["C", 0.0, 0.0, 0.1761], ["C", 0.1667, 0.3333, 0.1761], ["C", 0.3333, 0.6667, 0.1761], ["C", 0.3333, 0.1667, 0.1761], ["C", 0.5, 0.5, 0.1761], ["C", 0.6667, 0.8333, 0.1761], ["C", 0.5, 1.0, 0.1761], ["C", 0.6667, 0.3333, 0.1761], ["C", 0.8333, 0.6667, 0.1761], ["C", 0.8333, 0.1667, 0.1761], ["Si", 1.0, 0.5, 0.2169], ["Si", 0.1667, 0.8333, 0.2169], ["Si", 0.0, 0.0, 0.2169], ["Si", 0.1667, 0.3333, 0.2169], ["Si", 0.3333, 0.6667, 0.2169], ["Si", 0.3333, 0.1667, 0.2169], ["Si", 0.5, 0.5, 0.2169], ["Si", 0.6667, 0.8333, 0.2169], ["Si", 0.5, 1.0, 0.2169], ["Si", 0.6667, 0.3333, 0.2169], ["Si", 0.8333, 0.6667, 0.2169], ["Si", 0.8333, 0.1667, 0.2169], ["C", 0.1667, 0.6667, 0.2305], ["C", 0.3333, 0.0, 0.2305], ["C", 0.1667, 0.1667, 0.2305], ["C", 0.3333, 0.5, 0.2305], ["C", 0.5, 0.8333, 0.2305], ["C", 0.5, 0.3333, 0.2305], ["C", 0.6667, 0.6667, 0.2305], ["C", 0.8333, 0.0, 0.2305], ["C", 0.6667, 0.1667, 0.2305], ["C", 0.8333, 0.5, 0.2305], ["C", 0.0, 0.8333, 0.2305], ["C", 0.0, 0.3333, 0.2305], ["H", 0.1667, 0.6667, 0.2535], ["H", 0.3333, 0.0, 0.2535], ["H", 0.1667, 0.1667, 0.2535], ["H", 0.3333, 0.5, 0.2535], ["H", 0.5, 0.8333, 0.2535], ["H", 0.5, 0.3333, 0.2535], ["H", 0.6667, 0.6667, 0.2535], ["H", 0.8333, 0.0, 0.2535], ["H", 0.6667, 0.1667, 0.2535], ["H", 0.8333, 0.5, 0.2535], ["H", 0.0, 0.8333, 0.2535], ["H", 0.0, 0.3333, 0.2535], ["O", 0.1215, 0.3009, 0.6277], ["O", 0.9535, 0.0963, 0.6699], ["O", 0.8243, 0.9702, 0.924], ["Si", 0.1898, 0.2107, 0.7318], ["O", 0.4731, 0.9067, 0.8175], ["Si", 0.4642, 0.9409, 0.8513], ["O", 0.891, 0.5301, 0.6682], ["O", 0.3145, 0.9766, 0.9167], ["Hf", 0.6741, 0.0179, 0.9348], ["O", 0.0413, 0.1853, 0.8091], ["O", 0.5246, 0.3186, 0.9146], ["O", 0.8015, 0.5016, 0.9207], ["Si", 0.8388, 0.8456, 0.9444], ["O", 0.8531, 0.1832, 0.965], ["Si", 0.3408, 0.018, 0.6357], ["O", 0.9997, 0.4711, 0.9648], ["Hf", 0.9266, 0.051, 0.8387], ["O", 0.9604, 0.8188, 0.9209], ["Si", 0.8527, 0.6989, 0.8417], ["O", 0.9586, 0.3282, 0.6715], ["Si", 0.22, 0.0279, 0.6903], ["O", 0.6452, 0.0229, 0.7732], ["O", 0.0101, 0.3315, 0.9178], ["O", 0.4767, 0.66, 0.6694], ["O", 0.1964, 0.8678, 0.6248], ["O", 0.3424, 0.6632, 0.9631], ["O", 0.9986, 0.184, 0.8713], ["Si", 0.332, 0.8499, 0.713], ["O", 0.0248, 0.4356, 0.8136], ["O", 0.516, 0.5358, 0.6251], ["O", 0.2353, 0.1911, 0.9092], ["O", 0.3483, 0.0512, 0.6692], ["O", 0.8299, 0.7083, 0.9661], ["Si", 0.3908, 0.3206, 0.8983], ["Si", 0.078, 0.6418, 0.746], ["Si", 0.7361, 0.2164, 0.8512], ["O", 0.8335, 0.6454, 0.8746], ["O", 0.7196, 0.1889, 0.7269], ["O", 0.4996, 0.5119, 0.9657], ["Hf", 0.1796, 0.0245, 0.9345], ["O", 0.1345, 0.3224, 0.7265], ["Si", 0.3446, 0.685, 0.6611], ["O", 0.4061, 0.2216, 0.8096], ["O", 0.8413, 0.8049, 0.7818], ["O", 0.9752, 0.4838, 0.7334], ["Si", 0.0144, 0.494, 0.6585], ["Si", 0.2175, 0.6537, 0.8709], ["O", 0.6935, 0.6532, 0.8275], ["Si", 0.5891, 0.9014, 0.7968], ["O", 0.1793, 0.6815, 0.9032], ["Si", 0.7614, 0.5194, 0.6471], ["O", 0.8166, 0.1846, 0.8238], ["O", 0.2436, 0.939, 0.7164], ["Si", 0.0143, 0.3342, 0.8829], ["Hf", 0.0296, 0.8946, 0.761], ["O", 0.8394, 0.6554, 0.6241], ["O", 0.3079, 0.2488, 0.758], ["Si", 0.704, 0.7571, 0.8014], ["O", 0.2358, 0.7045, 0.7318], ["O", 0.1593, 0.4785, 0.8714], ["Si", 0.9314, 0.9383, 0.6594], ["Si", 0.05, 0.5981, 0.8137], ["O", 0.3084, 0.1472, 0.9653], ["Si", 0.8296, 0.6565, 0.909], ["O", 0.2169, 0.9919, 0.7811], ["Si", 0.0041, 0.3312, 0.9518], ["O", 0.012, 0.4949, 0.624], ["O", 0.0441, 0.0544, 0.7395], ["O", 0.775, 0.8099, 0.6673], ["O", 0.6802, 0.8364, 0.9648], ["O", 0.3658, 0.8225, 0.6806], ["O", 0.4823, 0.9399, 0.7295], ["O", 0.6489, 0.8045, 0.6249], ["O", 0.3884, 0.7853, 0.8674], ["O", 0.1414, 0.3257, 0.9656], ["Hf", 0.3095, 0.8106, 0.9342], ["O", 0.9219, 0.2573, 0.7676], ["O", 0.6595, 0.3339, 0.9642], ["O", 0.6327, 0.0483, 0.8634], ["O", 0.0608, 0.9302, 0.6768], ["O", 0.7292, 0.9146, 0.8174], ["O", 0.9471, 0.8763, 0.8416], ["O", 0.4826, 0.0125, 0.6245], ["O", 0.7026, 0.6928, 0.9207], ["O", 0.6549, 0.5493, 0.666], ["O", 0.1764, 0.5728, 0.6709], ["O", 0.5566, 0.7393, 0.7867], ["O", 0.1015, 0.6584, 0.7816], ["O", 0.8662, 0.3304, 0.8715], ["Si", 0.4539, 0.2092, 0.8417], ["Si", 0.6162, 0.673, 0.6506], ["O", 0.8383, 0.1661, 0.6253], ["O", 0.9973, 0.7307, 0.7386], ["O", 0.5093, 0.9864, 0.9642], ["O", 0.6314, 0.2777, 0.8422], ["O", 0.6894, 0.371, 0.627], ["Si", 0.5864, 0.0845, 0.7468], ["Hf", 0.4953, 0.6307, 0.9345], ["Hf", 0.9356, 0.2948, 0.7247], ["O", 0.4956, 0.1522, 0.7622], ["O", 0.991, 0.9826, 0.9641], ["O", 0.1554, 0.6813, 0.841], ["O", 0.9105, 0.6144, 0.8217], ["O", 0.4055, 0.4783, 0.9055], ["O", 0.4084, 0.2964, 0.864], ["Si", 0.9729, 0.2192, 0.6473], ["O", 0.3341, 0.1561, 0.6228], ["O", 0.5041, 0.8262, 0.9205], ["O", 0.9803, 0.9748, 0.6256], ["O", 0.1773, 0.8355, 0.9641], ["Si", 0.6696, 0.3379, 0.9293], ["Si", 0.3575, 0.1529, 0.7771], ["Si", 0.9575, 0.275, 0.8003], ["O", 0.6926, 0.2032, 0.9202], ["O", 0.3343, 0.6909, 0.6265], ["O", 0.2541, 0.1832, 0.7025], ["O", 0.3874, 0.0395, 0.8522]]}, "definitions": "The barrier for holes is the channel's valence edge less the insulator's, and that for electrons is the insulator's conduction edge less the channel's. By our own rule, the glass's valence edge passes over one filled level for every 20 anions, which in oxides usually puts it 0.2 to 0.7 eV under the highest, and with nitrogen can put it further. Its conduction edge passes over up to as many empty levels that are spread over fewer than ten atoms.", "run_times": ["r²SCAN and HSE06 on the channel's crystal (8 atoms): 8 s on 16 vCPUs (Intel Xeon).", "melt, quench and vibrations of the glass with PET-MAD, 6 runs (105 atoms): 878 to 936 s each on 4 vCPUs (Intel Xeon).", "r²SCAN relaxation of the glass in the DFT code, 6 runs (105 atoms): 92 to 231 s each on 16 vCPUs (AMD EPYC, Intel Xeon).", "levels of the glass in the DFT code, once with HSE06 and twice with dielectric-dependent PBE0, 6 runs (105 atoms): 227 to 608 s each on 16 vCPUs (AMD EPYC, Intel Xeon).", "melt and quench of the insulator on the channel with PET-MAD, 10 runs (285 atoms): 729 to 2,213 s each on 16 vCPUs (AMD EPYC, Intel Xeon).", "r²SCAN relaxation of the stack in the DFT code, 10 runs (381 atoms): 164 to 324 s each on 16 vCPUs (AMD EPYC, Intel Xeon)."]}